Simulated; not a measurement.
{"formula": "C6H15SSb", "space_group": "P31c", "property": "effective masses", "method": {"name": "r²SCAN+rVV10 without spin–orbit coupling or phonons, as the bare bands' conductivity masses, averaged over each edge's carriers at 300 K", "program": "The DFT code and BoltzTraP2 26.3.1"}, "notes": ["A carrier's mass is the harmonic mean over directions.", "The distance to the next band is the least at one k-point, among the states within 0.1 eV of the edge.", "Coordinates of k are in the reciprocal axes of the conventional cell.", "The remaining notes are on the crystal's structure and ground state.", "In a crystal of molecules, the gap in r²SCAN+rVV10 was typically 35 to 45% narrower than by G₀W₀ in our tests."], "caution": "Some of these results are doubtful; see the notes after them.", "structure": {"cell": {"a": 9.147, "c": 6.18}, "sites": [["C", "6c", 0.1257, 0.2844, 0], ["C", "6c", 0.1502, 0.7252, 0.1199], ["Sb", "2b", "1/3", "2/3", -0.0043], ["H", "6c", 0.0111, 0.2924, 0.0208], ["H", "6c", 0.0271, 0.6103, 0.1032], ["H", "6c", 0.0618, 0.9002, 0.0607], ["H", "6c", 0.1377, 0.8487, 0.827], ["H", "6c", 0.1787, 0.7496, 0.2922], ["S", "2b", "1/3", "2/3", 0.6259]], "relaxed_in": "r²SCAN+rVV10", "starting_structure": "a measured one from the Crystallography Open Database"}, "values": {"electron_mass_mₑ": 1.7, "electron_masses_by_direction_mₑ": {"in the ab plane": 1.4, "along c": 3.4}, "electron_density_of_states_mass_mₑ": 1.9, "effective_density_of_conduction_states_at_300_K_per_cm3": 6.4e+19, "conduction_bottom_at": "Γ", "distance_to_the_next_conduction_band_eV": 0.31, "hole_mass_mₑ": 22, "hole_masses_by_direction_mₑ": {"in the ab plane": 27, "along c": 15}, "hole_density_of_states_mass_mₑ": 20, "effective_density_of_valence_states_at_300_K_per_cm3": 2.2e+21, "valence_top_at": "near k = (0.33, 0.27, 0.14)", "distance_to_the_next_valence_band_eV": 0.0}, "ground_state": {"method": "r²SCAN+rVV10", "program": "dft", "energy_above_hull_meV_per_atom": 109, "magnetic_order": "none"}, "notes_on_the_results": {"on_the_method": {"known_error": "We have no test on crystals of molecules or on bands as narrow as its holes', whose masses depend strongly on the functional, and whose real carriers often hop as small polarons."}}, "run_times": {"this_property": ["r²SCAN+rVV10 single point with band energies, 5 runs (46 atoms, 24 k-points): from 11 s (bands at 26 k-points) to 41 s (bands at 320 k-points) on 16 vCPUs (AMD EPYC), summing to 2.4 min.", "r²SCAN+rVV10 single point with band energies (46 atoms, 24 k-points, bands at 1 k-point): 17 s on 4 vCPUs (AMD EPYC).", "BoltzTraP2, band interpolation and Boltzmann transport (46 atoms, 6 bands, 263 irreducible k-points): 5 s on 4 vCPUs (AMD EPYC).", "Together these used 39 vCPU-minutes."]}}